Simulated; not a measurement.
{"formula": "Ir9In5B4", "space_group": "P-62m", "property": "orbital make-up of the electronic states", "method": {"name": "r²SCAN, with Löwdin's projections of the states", "program": "our DFT code", "known_error": "In our tests on 61 crystals, our DFT code and VASP agreed within 0.05 eV on a centre and 1 point on a share nine times in ten, but another choice of orbitals often changes a share by 10 to 60% of itself, and typically moves a centre by 0.1 eV, or by 0.3 for an early metal's d and 0.7 for a metal's p."}, "notes": ["Our DFT code projects the states on free atoms' orbitals, made orthogonal by Löwdin's method, and our own script averages over energy, so counts and shares are approximate.", "A shell's centre is the mean energy of the middle 80% of its filled states, over all its element's atoms, and its marks are the means around their 10% and 90% points. Its count includes its share of the bonds, so a formally empty shell has one too.", "Energies are from the Fermi level, and states are counted down to −12 eV, or −17 for In 5s, In 5p and B 2p. A shell may have gaps between its marks, so its centre is a mean and needn't be a level. Weight in a distant band can pull a mark far out, and the centre too.", "Densities of states are of both spins, and are converged to about 5%, except beside narrow peaks and in dips. Those at the Fermi level are averaged over about 0.1 eV, so beside a steep edge they take in its tail.", "The rest of the states lies in shells that aren't named, such as most elements' outer s, or in no orbital, as between the atoms. Most metals' empty p shells aren't projected on, so their neighbours' counts and shares take in part of that weight.", "These states are calculated without spin–orbit coupling, which would split In 5p and Ir 5d."], "structure": {"cell": {"a": 5.596, "c": 10.321}, "sites": [["Ir", "3f", 0.4786, 0, 0], ["Ir", "6i", 0.4766, 0, 0.2754], ["In", "1a", 0, 0, 0], ["In", "2d", "1/3", "2/3", 0.5], ["In", "2e", 0, 0, 0.3446], ["B", "4h", "1/3", "2/3", 0.1467]], "relaxed_in": "r²SCAN", "starting_structure": "a calculated one from the Materials Project"}, "values": {"filled_shells": {"Ir 5d": {"electrons_per_atom": 7.9, "centre_eV": -3.11, "lower_mark_eV": -6.2, "upper_mark_eV": -0.8}, "In 5s": {"electrons_per_atom": 1.2, "centre_eV": -5.84, "lower_mark_eV": -8.2, "upper_mark_eV": -1.7}, "In 5p": {"electrons_per_atom": 1.9, "centre_eV": -3.71, "lower_mark_eV": -7.8, "upper_mark_eV": -0.8}, "B 2p": {"electrons_per_atom": 2.5, "centre_eV": -5.08, "lower_mark_eV": -7.7, "upper_mark_eV": -1.9}}, "states_at_the_fermi_level_per_eV_per_atom": 0.34, "mean_states_per_eV_per_atom_in_ranges_from_the_fermi_level": {"−1.5 to 0 eV": 0.81, "−0.3 to 0 eV": 0.43, "0 to 0.3 eV": 0.32, "0 to 1.5 eV": 0.27}, "shares_at_the_fermi_level_percent": {"Ir 5d": 67, "In 5p": 14, "B 2p": 6, "In 5s": 5, "the rest": 7}, "states_at_the_fermi_level_per_eV_per_atom_of_its_element": {"Ir 5d": 0.45, "In 5s": 0.062, "In 5p": 0.17, "B 2p": 0.095}}, "ground_state": {"method": "r²SCAN", "program": "our DFT code", "energy_above_hull_meV_per_atom": 0, "magnetic_order": "none"}, "notes_on_the_results": {"notes": ["Within 1.5 eV of the Fermi level the density of states, per eV and atom and averaged over about 0.1 eV, is highest (1.22) at −1.15 eV. Within 1.5 eV of the Fermi level it is lowest (0.20) at +1.15 eV."]}, "run_times": {"this_property": ["Our DFT code, r²SCAN single point with density of states (18 atoms, 256 k-points, 1,372-point k-mesh for the density of states): 47 s on 16 vCPUs (AMD EPYC)."]}}